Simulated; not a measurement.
{"formula": "GaAl2CrS6", "space_group": "C2/c", "property": "orbital make-up of the electronic states", "method": {"name": "r²SCAN, with Löwdin's projections of the states", "program": "our DFT code", "known_error": "In our tests on 61 crystals, our DFT code and VASP agreed within 0.05 eV on a centre and 1 point on a share nine times in ten, but another choice of orbitals often changes a share by 10 to 60% of itself, and typically moves a centre by 0.1 eV, or by 0.3 for an early metal's d and 0.7 for a metal's p."}, "notes": ["Our DFT code projects the states on free atoms' orbitals, made orthogonal by Löwdin's method, and our own script averages over energy, so counts and shares are approximate.", "A shell's centre is the mean energy of the middle 80% of its filled states, over all its element's atoms, and its marks are the means around their 10% and 90% points. Its count includes its share of the bonds, so a formally empty shell has one too.", "Energies are from the valence-band top, and states are counted down to −17 eV. A shell may have gaps between its marks, so its centre is a mean and needn't be a level. Weight in a distant band can pull a mark far out, and the centre too.", "The shares of the highest filled and the lowest empty state are means over any states that are degenerate with them. Those within 0.3 eV can differ, since a flatter band nearby can outweigh that state.", "The rest of the states lies in shells that aren't named, such as most elements' outer s, or in no orbital, as between the atoms. Most metals' empty p shells aren't projected on, so their neighbours' counts and shares take in part of that weight.", "The remaining notes are on the crystal's structure and ground state.", "r²SCAN can choose the wrong magnetic order, or give one to a crystal that really has none."], "caution": "The crystal's structure or ground state is in some doubt; see the notes after the results.", "values": {"filled_shells": {"Ga 4s": {"electrons_per_atom": 1.0, "centre_eV": -7.54, "lower_mark_eV": -13.8, "upper_mark_eV": -3.6}, "Ga 4p": {"electrons_per_atom": 1.7, "centre_eV": null, "lower_mark_eV": null, "upper_mark_eV": -2.3}, "Al 3p": {"electrons_per_atom": 1.6, "centre_eV": null, "lower_mark_eV": null, "upper_mark_eV": -2.1}, "Cr 3d": {"electrons_per_atom": 4.6, "centre_eV": -2.26, "lower_mark_eV": -5.1, "upper_mark_eV": -0.9}, "S 3p": {"electrons_per_atom": 4.7, "centre_eV": -2.86, "lower_mark_eV": -5.6, "upper_mark_eV": -0.8}}, "shares_within_0.3_eV_of_the_valence_band_top_percent": {"S 3p": 90, "Cr 3d": 6, "Al 3p": 1, "the rest": 3}, "shares_within_0.3_eV_of_the_conduction_band_bottom_percent": {"Cr 3d": 49, "S 3p": 22, "Ga 4s": 9, "Al 3p": 6, "the rest": 13}, "shares_of_the_highest_filled_state_percent": {"S 3p": 95, "Cr 3d": 3, "the rest": 2}, "shares_of_the_lowest_empty_state_percent": {"Cr 3d": 35, "Ga 4s": 28, "S 3p": 16, "Al 3p": 8, "the rest": 13}, "other_spins_edge_below_the_valence_band_top_eV": 0.01, "other_spins_edge_above_the_conduction_band_bottom_eV": 0.03, "top_and_bottom_have_opposite_spins": true}, "structure": {"cell": {"a": 11.689, "b": 10.721, "c": 6.199, "beta": 100.99}, "sites": [["Ga", "4e", 0, 0.2355, 0.25], ["Al", "8f", 0.1871, 0.0927, 0.7997], ["Cr", "4e", 0, 0.5885, 0.25], ["S", "8f", 0.1106, 0.4149, 0.1216], ["S", "8f", 0.1201, 0.2632, 0.6064], ["S", "8f", 0.1309, 0.0853, 0.124]], "relaxed_in": "r²SCAN", "starting_structure": "a calculated one from the Alexandria database"}, "ground_state": {"method": "r²SCAN", "program": "our DFT code", "energy_above_hull_meV_per_atom": 82, "magnetic_order": "ferromagnetic", "kind_of_order_is_decided_in_this_method": false}, "notes_on_the_results": {"notes": ["Part of Ga 4p lies far down, among the s bands, which pull its lower mark down to −13.2 eV, and can pull its centre too, which comes out at −6.83 eV, so neither is given as a value.", "Part of Al 3p lies far down, among the s bands, which pull its lower mark down to −13.3 eV, and can pull its centre too, which comes out at −6.75 eV, so neither is given as a value.", "The remaining notes are on the crystal's structure and ground state.", "The magnetic order is undecided, since the lowest states are too close to rank with confidence.", "Without a U, the gap in r²SCAN of a compound with moments on an open d shell can be several times too narrow."]}, "run_times": {"this_property": ["Our DFT code, r²SCAN single point with density of states (20 atoms, 4×4×4 k-mesh, 441-point k-mesh for the density of states, spin-polarised): 75 s on 16 vCPUs (AMD EPYC)."]}}